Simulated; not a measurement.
{"formula": "PrGdCu2O2S2", "space_group": "P4mm", "property": "refractive index and optical absorption", "method": {"name": "r²SCAN by independent particles, moved to HSE06's gap, without excitons, local fields, phonons or spin–orbit coupling", "program": "our DFT code", "known_error": "We have no test on magnets or with 4f electrons held in the core, and in our tests on 54 other crystals with direct gaps over 1.2 eV, it missed the refractive index measured below the gap by 3% on average."}, "notes": ["In a magnet one shift for all transitions is crude, and those within an ion's own shell, which colour many such crystals, are missing. The 4f electrons of Pr are held in the core, so every transition from or to them is missing, and the real crystal can absorb light below these onsets. r²SCAN misplaces the f levels of Gd, so the transitions from or to them are unreliable.", "Spin–orbit coupling, which is left out, may lower the onsets.", "The onsets share the error of HSE06's gap. In our tests on 80 compounds of Cu or Ag, HSE06 missed the measured gap by 0.35 eV on average, and was usually too narrow.", "The remaining notes are on the crystal's structure and ground state.", "Pr is calculated as trivalent, with its 4f electrons held in the core, so their moment and levels are left out. Its PAW file is pslibrary's, regenerated with an added f projector that was set by agreement with VASP.", "Pr's filled 4f level can really lie above the anions' bands, and narrow the gap greatly.", "The gap in r²SCAN is usually too narrow, unless a real 4f level lies inside it.", "r²SCAN can choose the wrong magnetic order, or give one to a crystal that really has none."], "values": {"refractive_index_at_long_wavelengths": 2.51, "electronic_permittivity": 6.28, "refractive_index_at_589_nm": 2.65, "refractive_index_at_589_nm_by_polarisation": {"across c": 2.7, "along c": 2.55}, "birefringence_at_long_wavelengths": 0.109, "birefringence_at_589_nm": 0.146, "abbe_number": 12, "onset_of_direct_absorption_at_1_per_μm_eV": 2.85, "onset_above_band_gap_eV": 0.06, "onset_of_direct_absorption_at_10_per_μm_eV": 3.48, "direct_absorption_at_589_nm_per_μm": 0, "efficiency_of_an_ideal_solar_cell_0.5_μm_thick_by_direct_absorption_percent": 6.1}, "structure": {"cell": {"a": 3.901, "c": 8.434}, "sites": [["Pr", "1a", 0, 0, 0], ["Gd", "1b", 0.5, 0.5, 0.2884], ["Cu", "2c", 0.5, 0, 0.6418], ["O", "2c", 0.5, 0, 0.1539], ["S", "1a", 0, 0, 0.4807], ["S", "1b", 0.5, 0.5, 0.8122]], "relaxed_in": "r²SCAN", "starting_structure": "a calculated one from the Open Quantum Materials Database"}, "ground_state": {"method": "r²SCAN", "program": "our DFT code", "energy_above_hull_meV_per_atom": 15, "magnetic_order_without_the_4f_moments_of_Pr": "antiferromagnetic"}, "notes_on_the_results": {"notes": ["Every transition is moved up by 0.77 eV, which makes the least direct gap 2.79 eV, as in HSE06. That is also its band gap.", "The transition across r²SCAN's least direct gap is allowed: its Kane energy 2|p|²/m is 1.57 eV, as a mean over polarisations (2.4 across c and 0.00 along c). That is summed over the 2 transitions within about 0.03 eV of the lowest.", "Some polarisation reaches 1 per μm at 2.82 eV, and at 3.24 eV all of them do, a spread of 0.42 eV. By axis, it is first reached at 2.82 eV across c and 3.24 eV along c.", "Up to 10 eV, the mean ε₂, smoothed by 0.1 eV, has peaks of 5.8 at 5.0 eV and 8.6 at 7.3 eV.", "Sunlight (AM1.5G) offers 3.2 mA/cm² above the band gap of 2.79 eV, of which a film 500 nm thick on a mirror, with no reflection at its front, absorbs 2.7. With only the radiative loss of a perfect absorber with that gap, a film's efficiency would be 6.1%."]}, "run_times": {"this_property": ["Our DFT code, HSE06 single point (16 atoms, 32 k-points, spin-polarised): 2.3 min on 16 vCPUs (Intel Xeon).", "Our DFT code, r²SCAN single point with independent-particle optics (16 atoms, 150 k-points, 75-point k-mesh for the optics, 178 bands, k·p interpolation between the k-points, spin-polarised): 5.4 min on 4 vCPUs (Intel Xeon).", "Our DFT code, r²SCAN single point with independent-particle optics (16 atoms, 150 k-points, 1 k-point for the optics, 59 empty bands, spin-polarised): 7.2 min on 4 vCPUs (Intel Xeon).", "Together these used 87 vCPU-minutes."]}}